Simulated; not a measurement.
{"formula": "FeNiAl2", "space_group": "P4/mmm", "property": "orbital make-up of the electronic states", "method": {"name": "r²SCAN, with Löwdin's projections of the states", "program": "our DFT code", "known_error": "In our tests on 61 crystals, our DFT code and VASP agreed within 0.05 eV on a centre and 1 point on a share nine times in ten, but another choice of orbitals often changes a share by 10 to 60% of itself, and typically moves a centre by 0.1 eV, or by 0.3 for an early metal's d and 0.7 for a metal's p."}, "notes": ["Our DFT code projects the states on free atoms' orbitals, made orthogonal by Löwdin's method, and our own script averages over energy, so counts and shares are approximate.", "A shell's centre is the mean energy of the middle 80% of its filled states, over all its element's atoms, and its marks are the means around their 10% and 90% points. Its count includes its share of the bonds, so a formally empty shell has one too.", "Energies are from the Fermi level, and states are counted down to −12 eV, or −17 for Al 3p. A shell may have gaps between its marks, so its centre is a mean and needn't be a level. Weight in a distant band can pull a mark far out, and the centre too.", "Densities of states are of both spins, and are converged to about 5%, except beside narrow peaks and in dips. Those at the Fermi level are averaged over about 0.1 eV, so beside a steep edge they take in its tail.", "The rest of the states lies in shells that aren't named, such as most elements' outer s, or in no orbital, as between the atoms. Most metals' empty p shells aren't projected on, so their neighbours' counts and shares take in part of that weight.", "The remaining notes are on the crystal's structure and ground state.", "r²SCAN puts the magnetic metals Cr, Fe and Co too low in energy beside many of their compounds, so one that has been made can seem unstable, most of all where that element is among its competing phases.", "r²SCAN can give a metal moments that are too large, or that the real one lacks, and can choose the wrong order."], "values": {"filled_shells": {"Fe 3d": {"electrons_per_atom": 7.1, "centre_eV": -1.69, "lower_mark_eV": -3.8, "upper_mark_eV": -0.4}, "Ni 3d": {"electrons_per_atom": 9.0, "centre_eV": -2.14, "lower_mark_eV": -3.8, "upper_mark_eV": -0.8}, "Al 3p": {"electrons_per_atom": 2.4, "centre_eV": -4.08, "lower_mark_eV": -8.0, "upper_mark_eV": -1.1}}, "states_at_the_fermi_level_per_eV_per_atom": 0.35, "mean_states_per_eV_per_atom_in_ranges_from_the_fermi_level": {"−1.5 to 0 eV": 0.98, "−0.3 to 0 eV": 0.59, "0 to 0.3 eV": 0.18, "0 to 1.5 eV": 0.3}, "shares_at_the_fermi_level_percent": {"Fe 3d": 41, "Ni 3d": 32, "Al 3p": 16, "the rest": 11}, "states_at_the_fermi_level_per_eV_per_atom_of_its_element": {"Fe 3d": 0.58, "Ni 3d": 0.45, "Al 3p": 0.11}}, "structure": {"cell": {"a": 4.057, "c": 2.89}, "sites": [["Fe", "1a", 0, 0, 0], ["Ni", "1c", 0.5, 0.5, 0], ["Al", "2e", 0, 0.5, 0.5]], "relaxed_in": "r²SCAN", "starting_structure": "a calculated one from the Open Quantum Materials Database"}, "ground_state": {"method": "r²SCAN", "program": "our DFT code", "energy_above_hull_meV_per_atom": 14, "magnetic_order": "antiferromagnetic"}, "notes_on_the_results": {"notes": ["Within 1.5 eV of the Fermi level the density of states, per eV and atom and averaged over about 0.1 eV, is highest (1.67) at −0.60 eV. It stays above half of that from −0.97 to −0.23 eV. Within 1.5 eV of the Fermi level it is lowest (0.13) at +0.25 eV."]}, "run_times": {"this_property": ["Our DFT code, r²SCAN single point with density of states (8 atoms, 9×9×9 k-mesh, 16×16×16 k-mesh for the density of states, spin-polarised): 20 s on 16 vCPUs (AMD EPYC)."]}}